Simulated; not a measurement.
{"formula": "CuSCN", "space_group": "Pbca", "property": "relaxed structure and ground state", "method": {"name": "optB88-vdW", "program": "VASP 6.6.1", "in_general": "The crystal is relaxed with density functional theory in VASP, a plane-wave PAW code, using optB88-vdW, a nonlocal van der Waals functional, with spin. DFT starts from a learned potential's guess (PET-MAD or PET-OMat) where that lies near the starting structure, and from the starting structure too where the guess goes far. A few collinear magnetic orders are tried wherever a moment survives, and the relaxation keeps the starting symmetry unless such an order lowers it. All this is at 0 K, for perfectly ordered crystals, without zero-point energy, spin–orbit coupling or a Hubbard U. VASP gives the energies, forces and stresses, and our own optimiser moves the atoms and the cell, with the stress corrected for the finite cutoff."}, "structure": {"cell": {"a": 6.632, "b": 11.052, "c": 7.179}, "sites": [["Cu", "8c", 0.1365, 0.1831, 0.1537], ["C", "8c", 0.1379, 0.5775, 0.7954], ["N", "8c", 0.1159, 0.0195, 0.2329], ["S", "8c", 0.1733, 0.7163, 0.8821]], "relaxed_in": "optB88-vdW", "starting_structure": "a calculated one from the Materials Project", "before_relaxation": {"space_group": "Pbca", "cell": {"a": 6.659, "b": 11.005, "c": 7.223}, "sites": [["Cu", "8c", 0.1363, 0.1841, 0.1561], ["C", "8c", 0.1397, 0.5782, 0.7954], ["N", "8c", 0.118, 0.0194, 0.2319], ["S", "8c", 0.1738, 0.7165, 0.8825]]}}, "values": {"volume_Å3_per_atom": 16.45, "density_g_per_cm3": 3.07, "formation_energy_eV_per_atom": 0.13, "band_gap_eV": 2.32, "least_direct_gap_eV": 2.32, "magnetic_order": "none"}, "notes_on_the_results": {"notes": ["Relaxed CuSCN: space group Pbca, 32 atoms in the primitive cell, 16.45 Å³ per atom, 3.07 g/cm³", "Neighbours: Cu has 1 N at 1.90 Å and 3 S at 2.35 Å [CuNS₃ tetrahedron, angles 103 to 116°]. C has 1 N at 1.17 Å and 1 S at 1.67 Å (N–C–S 179°). N has 1 C at 1.17 Å and 1 Cu at 1.90 Å (C–N–Cu 168°). S has 1 C at 1.67 Å and 3 Cu at 2.35 Å. The shortest Cu–Cu distance is 3.59 Å.", "Formation energy: 0.130 eV per atom, from fcc Cu (space group Fm-3m), graphite (space group P6_3/mmc), N₂ molecules and orthorhombic S₈ (space group Fddd).", "Magnetism: no moments survive from a start with parallel spins.", "Band gap (optB88-vdW): 2.32 eV, direct, at Γ."]}, "run_times": {"this_calculation": ["The learned potential PET-MAD, first guess at the structure, which DFT may not use (32 atoms): 11 s on 4 vCPUs (Intel Xeon).", "VASP, optB88-vdW single point, 2 runs (32 atoms): 2.0 min (12 k-points, spin-polarised, light settings) and 2.7 min (36 k-points) on 32 vCPUs.", "The learned potential PET-OMat, finite-difference Hessian to precondition DFT's relaxation (32 atoms): 10 s on 4 vCPUs (Intel Xeon).", "VASP, optB88-vdW relaxation (32 atoms, 12 k-points, 4 steps): 6.8 min on 32 vCPUs (AMD EPYC).", "VASP, optB88-vdW single point with band energies (32 atoms, 18 k-points, bands at 48 k-points): 5.9 min on 32 vCPUs (AMD EPYC).", "Together these used 9.3 vCPU-hours."]}}